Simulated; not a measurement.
{"formula": "ZrMnSb2", "space_group": "P-3m1", "property": "orbital make-up of the electronic states", "method": {"name": "r²SCAN, with Löwdin's projections of the states", "program": "our DFT code", "known_error": "In our tests on 61 crystals, our DFT code and VASP agreed within 0.05 eV on a centre and 1 point on a share nine times in ten, but another choice of orbitals often changes a share by 10 to 60% of itself, and typically moves a centre by 0.1 eV, or by 0.3 for an early metal's d and 0.7 for a metal's p."}, "notes": ["Our DFT code projects the states on free atoms' orbitals, made orthogonal by Löwdin's method, and our own script averages over energy, so counts and shares are approximate.", "A shell's centre is the mean energy of the middle 80% of its filled states, over all its element's atoms, and its marks are the means around their 10% and 90% points. Its count includes its share of the bonds, so a formally empty shell has one too.", "Energies are from the Fermi level, and states are counted down to −12 eV, or −17 for Zr 4d, Sb 5s and Sb 5p. A shell may have gaps between its marks, so its centre is a mean and needn't be a level. Weight in a distant band can pull a mark far out, and the centre too.", "Densities of states are of both spins, and are converged to about 5%, except beside narrow peaks and in dips. Those at the Fermi level are averaged over about 0.1 eV, so beside a steep edge they take in its tail.", "The rest of the states lies in shells that aren't named, such as most elements' outer s, or in no orbital, as between the atoms. Most metals' empty p shells aren't projected on, so their neighbours' counts and shares take in part of that weight.", "These states are calculated without spin–orbit coupling, which would split Sb 5p.", "The remaining notes are on the crystal's structure and ground state.", "r²SCAN can give a metal moments that are too large, or that the real one lacks, and can choose the wrong order."], "structure": {"cell": {"a": 4.062, "c": 6.592}, "sites": [["Zr", "1a", 0, 0, 0], ["Mn", "1b", 0, 0, 0.5], ["Sb", "2d", "1/3", "2/3", 0.269]], "relaxed_in": "r²SCAN", "starting_structure": "a calculated one from the Alexandria database"}, "values": {"filled_shells": {"Zr 4d": {"electrons_per_atom": 3.1, "centre_eV": -2.26, "lower_mark_eV": null, "upper_mark_eV": -0.4}, "Mn 3d": {"electrons_per_atom": 5.5, "centre_eV": -3.43, "lower_mark_eV": -4.5, "upper_mark_eV": -1.5}, "Sb 5s": {"electrons_per_atom": 1.6, "centre_eV": -9.7, "lower_mark_eV": -10.7, "upper_mark_eV": -6.9}, "Sb 5p": {"electrons_per_atom": 3.8, "centre_eV": -3.01, "lower_mark_eV": -4.9, "upper_mark_eV": -1.1}}, "states_at_the_fermi_level_per_eV_per_atom": 0.4, "mean_states_per_eV_per_atom_in_ranges_from_the_fermi_level": {"−1.5 to 0 eV": 0.46, "−0.3 to 0 eV": 0.44, "0 to 0.3 eV": 0.39, "0 to 1.5 eV": 0.63}, "shares_at_the_fermi_level_percent": {"Zr 4d": 47, "Sb 5p": 27, "Mn 3d": 20, "Sb 5s": 2, "the rest": 5}, "states_at_the_fermi_level_per_eV_per_atom_of_its_element": {"Zr 4d": 0.74, "Mn 3d": 0.31, "Sb 5s": 0.012, "Sb 5p": 0.22}}, "ground_state": {"method": "r²SCAN", "program": "our DFT code", "energy_above_hull_meV_per_atom": 0, "magnetic_order": "ferromagnetic"}, "notes_on_the_results": {"notes": ["Part of Zr 4d lies far down, among the s bands, which pull its lower mark down to −6.5 eV, so that isn't given as a value.", "Within 1.5 eV of the Fermi level the density of states, per eV and atom and averaged over about 0.1 eV, is highest (1.04) at +1.45 eV. Within 1.5 eV of the Fermi level it is lowest (0.27) at +0.55 eV."]}, "run_times": {"this_property": ["Our DFT code, r²SCAN single point with density of states (4 atoms, 600 k-points, 3,610-point k-mesh for the density of states, spin-polarised): 19 s on 16 vCPUs (AMD EPYC)."]}}